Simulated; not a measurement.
{"formula": "CuZnSeS", "space_group": "R3m", "property": "relaxed structure and formation energy", "method": {"name": "r²SCAN", "program": "dft", "known_error": "On compounds other than oxides and halides in our tests, it missed measured formation enthalpies by 0.06 eV per atom and volumes by 1.6% on average. Its competing phases and elements may have used any of our builds. Put on one zero, their energies agreed within 0.13 meV per atom in nine of ten, but about one magnetic run in fifty ended in another state."}, "notes": ["A learned potential took the relaxation's first steps, and DFT finished it. No distortion of lower symmetry was looked for, except any that an order of spins or orbitals brings, so the crystal may be unstable against one.", "The hull is built from a list of measured and predicted phases of these elements, in the same method. Most of those were relaxed by a learned potential and then loosely by DFT, which in a few left the potential's cell as it was.", "In our tests the cohesive energies of 22 transition metals missed by 0.4 eV per atom on average, and a compound carries its elements' errors in proportion.", "The states at the Fermi level are averaged over about 0.1 eV.", "Our list of phases has no other structure of this formula, so none was compared."], "structure": {"cell": {"a": 3.815, "c": 18.866}, "sites": [["Cu", "3a", 0, 0, 0], ["Zn", "3a", 0, 0, 0.487], ["Se", "3a", 0, 0, 0.8715], ["S", "3a", 0, 0, 0.3651]], "relaxed_in": "r²SCAN", "before_relaxation": {"source": "a calculated one from the Alexandria database", "space_group": "R3m", "cell": {"a": 3.853, "c": 19.094}, "sites": [["Cu", "3a", 0, 0, 0], ["Zn", "3a", 0, 0, 0.4862], ["Se", "3a", 0, 0, 0.8716], ["S", "3a", 0, 0, 0.3646]]}}, "values": {"formation_energy_eV_per_atom": -0.511, "energy_above_hull_meV_per_atom": 82, "cohesive_energy_eV_per_atom": 3.22, "band_gap_eV": 0.0, "states_at_fermi_level_per_eV_per_atom": 0.54, "unenhanced_sommerfeld_coefficient_mJ_per_K2_per_mol_of_atoms": 1.27, "density_g_per_cm3": 5.03, "volume_Å3_per_atom": 19.81, "magnetic_order": "none", "dimensions_of_bonding": 3, "is_polar": true, "nearest_neighbours_Å": {"Cu–S": 2.28, "Zn–S": 2.3, "Zn–Se": 2.4}, "neighbours": {"Cu": "3 S at 2.28 Å and 1 Se at 2.42 Å [CuS₃Se tetrahedron, angles 105 to 113°]", "Zn": "1 S at 2.30 Å and 3 Se at 2.40 Å [ZnSSe₃ tetrahedron, angles 105 to 114°]", "Se": "3 Zn at 2.40 Å and 1 Cu at 2.42 Å", "S": "3 Cu at 2.28 Å and 1 Zn at 2.30 Å"}, "shortest_distances_of_other_pairs_Å": {"Cu–Zn": 3.64, "Cu–Cu": 3.81, "Zn–Zn": 3.81}, "lowest_mixture_of_other_formulas": [{"formula": "CuSe", "space_group": "P-3m1", "share_of_atoms": 0.5, "formation_energy_eV_per_atom": -0.203, "structure_is_from": "our own calculations"}, {"formula": "ZnS", "space_group": "F-43m", "share_of_atoms": 0.5, "formation_energy_eV_per_atom": -0.982, "structure_is_from": "the Materials Project"}], "energy_above_that_mixture_meV_per_atom": 82}, "notes_on_the_results": {"notes": ["Through its 1 Se and 3 S, Cu shares corners with 6 Cu (Cu–S–Cu 113°) and 6 Zn. Through its 3 Se and 1 S, Zn shares corners with 6 Cu and 6 Zn (Zn–Se–Zn 105°).", "The formation energy is relative to fcc Cu, hcp Zn, trigonal Se and orthorhombic S₈.", "No lower state came from starting with parallel or opposed spins."]}, "run_times": {"relaxation_and_ground_state": ["The learned potential PET-MAD, first guess at the structure, which DFT may not use (4 atoms): 17 s on 4 vCPUs (AMD EPYC).", "r²SCAN single point, 7 runs: from 6 s (4 atoms, 108 k-points, spin-polarised) to 14 s (8 atoms, 256 k-points, spin-polarised, light settings) on 4 vCPUs (Intel Xeon), summing to 68 s.", "r²SCAN single point, 2 runs (8 atoms, spin-polarised, light settings): 8 s (256 k-points) and 13 s (250 k-points) on 16 vCPUs.", "r²SCAN relaxation (4 atoms, 500 k-points, 5 steps): 14 s on 4 vCPUs (Intel Xeon).", "r²SCAN relaxation (4 atoms, 2,916 k-points, 4 steps): 9 s on 16 vCPUs (AMD EPYC).", "r²SCAN single point with band energies (4 atoms, 500 k-points, bands at 300 k-points): 14 s on 4 vCPUs (Intel Xeon).", "Together these used 16 vCPU-minutes."]}}